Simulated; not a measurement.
{"formula": "Ti2NiRh2", "space_group": "Cmc2_1", "property": "Bader charges", "method": {"name": "r²SCAN, with Bader's analysis of the density", "program": "our DFT code", "known_error": "In our tests on over 100 crystals, our DFT code's and VASP's mean charges of an element differed by 0.01 e in the median, and by about 0.3 e at most, in perchlorates, where our DFT code's match a calculation with all the electrons."}, "notes": ["Sites are numbered by element in the order of the structure's list, and are given only where an element's atoms differ by 0.05 e or more.", "A Bader charge is not an oxidation state: in a salt it's usually smaller, and in an alloy it also counts how the atoms share the space.", "Our own script averages the atoms' charges, and gives any maximum of the density on a bond between two like atoms of a non-metal or metalloid to those atoms.", "Electrons between the atoms, as in an electride, count as an atom's unless the density has a maximum there."], "structure": {"cell": {"a": 4.146, "b": 13.095, "c": 5.179}, "sites": [["Ti", "4a", 0, 0.0796, 0], ["Ti", "4a", 0, 0.293, 0.1834], ["Ni", "4a", 0, 0.1143, 0.4863], ["Rh", "4a", 0, 0.3163, 0.6742], ["Rh", "4a", 0, 0.4816, 0.2771]], "relaxed_in": "r²SCAN", "starting_structure": "a calculated one from the Alexandria database"}, "values": {"mean_charges_e": {"Ti": 1.45, "Ni": -0.65, "Rh": -1.12}, "charges_of_unlike_sites_e": {"Rh1": -1.34, "Rh2": -0.91}, "mean_basin_volumes_Å3": {"Ti": 9.5, "Ni": 14.3, "Rh": 18.5}}, "ground_state": {"method": "r²SCAN", "program": "our DFT code", "energy_above_hull_meV_per_atom": 114, "magnetic_order": "none"}, "run_times": {"this_property": ["Our DFT code, r²SCAN single point with Bader charges (10 atoms, 648 k-points): 2.3 min on 4 vCPUs (Intel Xeon)."]}}